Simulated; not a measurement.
{"formula": "MnCrF5", "space_group": "C2/c", "property": "lattice thermal conductivity", "of": {"temperature_K": 300}, "method": {"name": "the phonons' Boltzmann equation with three-phonon, four-phonon and isotope scattering but none by spins, and wave-like tunnelling between branches, on forces from r²SCAN+U", "program": "The DFT code, phono3py 4.13 and FourPhonon 1.3, with our own scripts for the force constants", "known_error": "In our test of r²SCAN near 300 K on 7 crystals with such strongly damped phonons, it was typically a factor of 1.4 from the measured value, and mostly too low. None of those was a metal or a magnet, or held hydrogen."}, "notes": ["The conductivity is a mean over directions, for the perfect lattice as it is at 0 K, whether or not that survives to this temperature.", "The force constants were fitted to the forces in 100 randomly displaced supercells, with Born charges found by perturbation theory with PBEsol+U, on the crystal as relaxed in that, with a U of 2.8 eV on Cr and 3.9 eV on Mn.", "The forces are those of the ferromagnetic state that was calculated, at 0 K. Heat that the spins carry is left out, and so is their scattering of phonons. That scattering would lower the lattice's part, above all where the spins are disordered. In our test at 300 K, MnF₂, MnO and MnTe, and NiO and Fe₂O₃ with a U, came out at 0.7 to 1.4 times their measured conductivities, but Cr₂O₃ at 3.4 times.", "The strongest bonds set the cubic forces' share, which says little of a loosely held atom.", "The carriers' medians are weighted by the heat that each mode carries, and that of the free path needn't be the product of the other two. These medians follow whichever modes still carry the heat, so more scattering can raise them.", "The carriers' speed along a direction is only its part that way, and the figures that name no direction are of the mean.", "Branches are counted from the lowest at each wavevector.", "The phonons' mesh has 630 wavevectors, and a listed mode's share of the heat is that of all its equivalent wavevectors together. The modes nearest Γ also stand for the longer waves that the mesh misses, so their shares, and those of the lowest frequencies, depend on the mesh. The four-phonon rates are sampled at random, so the lifetime and share of a mode that is scattered mostly that way can be far off.", "Tunnelling between branches is in the conductivity, and is left out of the shares of the heat and of the medians.", "The grains' walls are taken to scatter every phonon. The values by axis within one grain have the bulk crystal's tunnelling.", "An element's sites are numbered in the order in which the structure lists them.", "The heat capacity and the diffusivity too are the vibrations' alone.", "Wavevectors q are in the reciprocal axes of the conventional cell.", "The remaining notes are on the crystal's structure and ground state.", "In our tests on five chlorides and bromides, the gap in r²SCAN with a U was up to 1.5 eV too narrow. We have tested no fluoride, whose gap may be several eV too narrow.", "r²SCAN+U can choose the wrong magnetic order, or give one to a crystal that really has none."], "caution": "Some of these results are doubtful; see the notes after them.", "structure": {"cell": {"a": 8.627, "b": 6.291, "c": 7.382, "beta": 115.37}, "sites": [["Mn", "4e", 0, 0.4632, 0.25], ["Cr", "4a", 0, 0, 0], ["F", "4e", 0, 0.0905, 0.25], ["F", "8f", 0.0193, 0.2989, 0.9673], ["F", "8f", 0.2406, 0.0339, 0.628]], "relaxed_in": "r²SCAN+U (U = 1.7 eV on Mn and 1 eV on Cr)", "starting_structure": "a measured one from the Crystallography Open Database"}, "values": {"conductivity_W_per_m_K": 2.0, "conductivity_by_axis_W_per_m_K": {"a": 2.6, "b": 1.3, "c": 2.1}, "principal_conductivities_W_per_m_K": [1.3, 2.1, 2.6], "isotopically_pure_conductivity_W_per_m_K": 2.0, "conductivity_in_100_nm_grains_W_per_m_K": 1.9, "conductivity_by_axis_within_one_100_nm_grain_W_per_m_K": {"a": 2.4, "b": 1.2, "c": 2.0}, "frequency_below_which_heat_is_carried_in_100_nm_grains_cm-1": {"50%": 109, "90%": 422}, "percent_of_heat_by_the_lowest_three_branches_in_100_nm_grains": 37, "lattice_thermal_diffusivity_mm2_per_s": 0.75, "isochoric_heat_capacity_MJ_per_m3_K": 2.67, "heat_carriers": {"median_free_path_nm": 1.6, "median_speed_km_per_s": 2.8, "median_lifetime_ps": 0.58, "percent_of_heat_capacity_that_carries_half_the_heat": 5.0}, "heat_carriers_along_the_best_direction": {"median_speed_km_per_s": 2.9, "median_lifetime_ps": 0.62, "percent_of_heat_capacity_that_carries_half_the_heat": 1.6}, "heat_carriers_along_the_worst_direction": {"median_speed_km_per_s": 1.8, "median_lifetime_ps": 0.8, "percent_of_heat_capacity_that_carries_half_the_heat": 1.4}, "frequency_below_which_heat_is_carried_cm-1": {"50%": 100, "90%": 421}, "percent_of_heat_by_frequency_cm-1": {"0 to 100": 50, "100 to 200": 17, "200 to 300": 8, "300 to 400": 14, "400 to 500": 5, "500 to 600": 4, "over 600": 1}, "percent_of_heat_by_branch": {"1": 18, "2": 16, "3": 7, "4": 5, "5": 5, "6": 3, "7 to 42": 46}, "modes_that_carry_the_most_heat": [{"branch": 2, "at": "q = (0, 0, 1/7)", "equivalent_wavevectors": 2, "frequency_cm-1": 29, "speed_km_per_s": 6.9, "lifetime_ps": 8.7, "percent_of_heat": 4.2}, {"branch": 1, "at": "q = (0, 1/9, 1/7)", "equivalent_wavevectors": 4, "frequency_cm-1": 31, "speed_km_per_s": 6.2, "lifetime_ps": 6.0, "percent_of_heat": 3.8}, {"branch": 1, "at": "q = (1/5, 1/9, −2/7)", "equivalent_wavevectors": 4, "frequency_cm-1": 36, "speed_km_per_s": 4.7, "lifetime_ps": 5.2, "percent_of_heat": 1.6}, {"branch": 2, "at": "q = (1/5, 0, −1/7)", "equivalent_wavevectors": 2, "frequency_cm-1": 42, "speed_km_per_s": 4.8, "lifetime_ps": 5.3, "percent_of_heat": 1.4}, {"branch": 1, "at": "q = (0, 2/9, 1/7)", "equivalent_wavevectors": 4, "frequency_cm-1": 37, "speed_km_per_s": 5.5, "lifetime_ps": 3.4, "percent_of_heat": 1.4}, {"branch": 1, "at": "q = (1/5, 1/9, −1/7)", "equivalent_wavevectors": 4, "frequency_cm-1": 33, "speed_km_per_s": 3.4, "lifetime_ps": 6.3, "percent_of_heat": 1.3}, {"branch": 2, "at": "q = (1/5, 1/9, 0)", "equivalent_wavevectors": 4, "frequency_cm-1": 41, "speed_km_per_s": 5.5, "lifetime_ps": 2.4, "percent_of_heat": 1.3}, {"branch": 1, "at": "q = (1/5, 0, −2/7)", "equivalent_wavevectors": 2, "frequency_cm-1": 34, "speed_km_per_s": 5.1, "lifetime_ps": 5.2, "percent_of_heat": 1.0}], "heat_capacity_weighted_anharmonic_linewidth_percent_of_frequency": 7.9, "that_linewidth_without_four_phonon_scattering_percent": 5.2, "cubic_forces_at_classical_thermal_displacements_percent_of_harmonic": 18, "four_phonon_percent_of_heat_carrying_phonons_scattering": 28, "tunnelling_percent_of_conductivity": 33}, "ground_state": {"method": "r²SCAN+U", "program": "dft", "energy_above_hull_meV_per_atom": 15, "magnetic_order": "ferromagnetic", "kind_of_order_is_decided_in_this_method": false}, "notes_on_the_results": {"notes": ["The direction of the lowest principal value lies along b.", "The conductivity would be 39% higher without four-phonon scattering, and 2% lower in the relaxation-time approximation.", "Our own correction for the longest sound waves, which phono3py's mesh samples poorly, gives 5% of the conductivity.", "Tunnelling isn't calculated again for the mean values without four-phonon scattering, with one isotope of each element and in grains, but is held at 0.66 W/(m K).", "By the fitted force constants, the lowest optical mode at Γ is 43 cm⁻¹, with 99% of its kinetic energy on F (54% on F3 and 45% on F2); and the lowest mode of the waves that double the cell, at q = (1/2, 1/2, 0), is 7 cm⁻¹, with 99% of its kinetic energy on F (55% on F3 and 26% on F1). Under 40 cm⁻¹ the fit can be off by tens of cm⁻¹, and can hide a weak instability.", "At 300 K its phonons are strongly damped. Heat then also shifts their frequencies, which is left out, and can change the value by a third or more.", "In its harmonic spectrum, by frozen waves, a mode at Γ or on the zone's boundary is too soft, beside the calculation's noise, to be sure of its frequency or that it's real.", "The remaining notes are on the crystal's structure and ground state.", "The magnetic order is undecided, since the lowest states are too close to rank with confidence.", "The gap depends on the order: in r²SCAN+U and on the same k-points, another state, with opposed spins and no net moment, has a gap that is 0.49 eV wider."]}, "run_times": {"this_property": ["Drawing of randomly displaced supercells: 2 s on 4 vCPUs (Intel Xeon).", "r²SCAN+U single point, 102 runs (spin-polarised): from 11 s (70 atoms, 2 k-points) to 47 s (70 atoms, 12 k-points) on 16 vCPUs (AMD EPYC), summing to 35 min.", "r²SCAN+U single point, 2 runs (42 atoms, 4 k-points, spin-polarised): 24 to 25 s each on 4 vCPUs (AMD EPYC).", "PBEsol+U single point (14 atoms, 63 k-points, spin-polarised): 13 s on 4 vCPUs (AMD EPYC).", "PBEsol+U single point (14 atoms, 245 k-points, spin-polarised): 15 s on 16 vCPUs (AMD EPYC).", "PBEsol+U relaxation (14 atoms, 63 k-points, spin-polarised, 5 steps): 10 s on 16 vCPUs (AMD EPYC).", "PBEsol+U single point with band energies, 2 runs (14 atoms, 245 k-points, spin-polarised): 16 s (bands at 122 k-points) and 18 s (bands at 51 k-points) on 16 vCPUs (AMD EPYC).", "PBEsol+U DFPT permittivity and Born charges with their ground state (14 atoms, 98 k-points, 128-point k-mesh for the field's response in a reduced basis, spin-polarised): 2.7 min on 16 vCPUs (AMD EPYC).", "phono3py and FourPhonon, phonon Boltzmann transport with three-phonon scattering and randomly sampled four-phonon processes, after a fit of force constants to given forces (14 atoms, 630 three-phonon q-points): 6.3 min on 16 vCPUs (Intel Xeon).", "Together these used 12 vCPU-hours."]}}